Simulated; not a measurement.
{"material": "amorphous SiO₂/largely crystalline HfO₂ with an oxide layer of 50% Ho and 50% Tl", "family": "dipole layers between amorphous silica and largely crystalline hafnia", "design": {"dopant": "Ho", "codopant": "Tl", "share": 50}, "added_cations_1e14_per_cm2": {"Ho": 3.63, "Tl": 3.63}, "method": "Learned potentials made this structure. NEP89 quenched the two films, and PET-MAD relaxed them, and then, with every mass set to 25 u, melted the middle of the stack at 5000 K, held it at 3200 K for 4.5 ps, cooled it to 1400 K in 9 ps and then to 100 K, and relaxed it. r²SCAN in our DFT code at 500 eV (PAW, Γ point, dipole correction) then relaxed it for up to 12 steps, towards 0.12 eV/Å. Atoms tagged 0 stayed where the potentials put them, and those tagged 2 moved as one body. The undoped stacks' and crystalline oxides' values were calculated beforehand in our DFT code, with the same PAW files. A threshold shift is the vacuum step of a blank, which is the same stack with a layer of HfO₂, less this stack's. The learned potential is poor for open 4f shells, so it melted Y in place of Ho, and only the DFT relaxation tells the two apart. There Ho is trivalent, with its 4f electrons held in the core, so their levels are left out of the gap.", "check_against_measurements": "This method missed its check: for six elements, differences between mean shifts were 0.32 V off, where 0.25 was allowed and predicting no change gives 0.44. That supports a large change's direction, and not its size. The other quantities are unchecked. No measured shift was compared for Ho. No measured shift was compared for Tl.", "limits": "There is no silicon channel, gate metal or fixed charge, and the layer was put at the interface by hand. The potentials have no explicit long-range electrostatics. PET-MAD's energies favour large dipoles more than r²SCAN's do, so it probably exaggerates differences between layers. The slab's free faces can set its gap. The melt's height is fixed by an assumed volume for each oxide, which the added thickness mostly repeats.", "note": "This is one small glass. Its step scatters from glass to glass by 0.6 to 1.2 V, depending on the layer, so only the mean of many is a prediction. A state's shares are as our DFT code divides it among the atoms, and another division would give other shares.", "caution": "Some of these results are doubtful; see the notes after them.", "zero_of_the_shifts": "The blank only adds HfO₂ to HfO₂, which should shift nothing, yet its vacuum step lies 0.26 ± 0.05 V from that of the stack with no layer, for an unknown cause. So the zero of these shifts is unsure by about that much, and those from the blank were mostly more negative than the measured ones.", "threshold_shift_of_all_cells_V": {"mean": -0.807, "standard_error": 0.076, "cells": 126, "mean_from_the_stack_with_no_layer": -0.536}, "r2SCAN": {"vacuum_step_hafnia_less_silica_eV": -1.158, "slab_gap_eV": 3.329, "highest_filled_state_shares": {"Si": 0.01, "O": 0.6, "Hf": 0.03, "Ho": 0.01, "Tl": 0.35}, "lowest_empty_state_shares": {"Si": 0.01, "O": 0.3, "Hf": 0.08, "Ho": 0.01, "Tl": 0.6}, "threshold_shift_V": -0.864, "largest_force_left_eV_per_angstrom": 0.074, "dopants": {"Ho": {"effective_coordination_number": 5.1, "oxygen_bond_angstrom": 2.254, "share_of_its_oxygens_on_Si": 0.35, "share_of_its_oxygens_on_Hf": 0.59}, "Tl": {"effective_coordination_number": 2.58, "oxygen_bond_angstrom": 2.543, "share_of_its_oxygens_on_Si": 0.36, "share_of_its_oxygens_on_Hf": 0.64}}, "Si_O_Si_bridges": 45, "oxygens_on_one_Si": 6, "O_O_bonds": 0}, "structure_from_the_learned_potentials": {"cell_angstrom": [10.5, 10.5, 29.0], "elements": "Si O Si O Si O Si Si O O O Si O Si O O O Si O O O O Si O Si O O O O Si O O O O O O Si Si Si Si Si O O O O O Si O O O O O O O O O Si O O O Si Si O O O Si O Si O O Si Si O O Hf Hf O O Hf O Hf O O O O Hf Hf O Hf O Hf O O Hf O O O O O Hf O Hf O O O O Hf O O O O Hf O O Hf O O Hf Hf O O Hf O Hf Hf O Hf O O O Hf O O O Hf O O O O O O Hf Hf O O O O Ho Tl Ho O O Tl O Tl Ho O Tl O Ho", "tags": "0101000011111101111111011001100100101110100001111000001000010100110100101212211221211221122211122111212111112212111122111222121212212212221212221111111111111111", "positions_angstrom": [[3.743, 9.258, 7.226], [4.318, 3.271, 11.068], [0.996, 9.025, 6.385], [2.395, 2.049, 9.581], [5.669, 6.847, 7.393], [3.729, 0.395, 7.44], [1.188, 6.043, 6.066], [9.689, 3.949, 5.834], [6.222, 10.03, 11.661], [4.074, 0.362, 10.598], [8.582, 3.855, 12.392], [8.721, 1.137, 9.296], [1.634, 7.228, 10.09], [1.785, 5.521, 10.349], [6.398, 7.084, 8.818], [7.784, 6.283, 12.889], [0.875, 10.178, 13.506], [7.34, 4.871, 12.149], [0.354, 4.836, 9.913], [8.553, 10.333, 10.281], [6.067, 4.097, 12.783], [1.771, 2.024, 14.659], [3.985, 4.706, 6.187], [8.113, 1.173, 12.484], [1.223, 1.258, 13.362], [5.349, 4.508, 5.261], [6.988, 3.467, 7.095], [9.129, 2.315, 10.354], [2.197, 1.34, 12.054], [10.188, 5.199, 8.5], [9.614, 4.097, 7.462], [8.34, 9.052, 12.726], [8.946, 6.193, 8.784], [3.477, 3.138, 6.425], [1.99, 5.437, 11.909], [4.702, 2.614, 8.507], [4.708, 3.148, 12.631], [4.744, 0.08, 12.066], [3.605, 3.191, 9.631], [4.295, 1.884, 7.123], [9.098, 2.381, 11.99], [2.595, 9.152, 6.077], [4.532, 5.652, 7.437], [8.241, 4.316, 5.129], [0.747, 9.041, 7.996], [2.904, 4.672, 9.468], [8.748, 7.515, 12.278], [8.247, 7.588, 10.727], [10.269, 7.336, 12.7], [8.18, 1.117, 6.091], [0.695, 7.567, 5.718], [9.844, 1.242, 8.1], [0.072, 10.287, 5.897], [0.232, 5.026, 5.248], [1.637, 9.876, 10.327], [2.716, 5.594, 5.662], [6.854, 4.629, 5.943], [5.634, 1.477, 6.31], [7.288, 1.22, 8.501], [3.694, 3.679, 13.76], [9.772, 1.103, 6.449], [7.802, 10.246, 11.746], [5.046, 8.304, 6.89], [3.22, 8.6, 8.62], [7.143, 5.224, 10.568], [7.65, 6.51, 9.687], [6.85, 6.189, 6.453], [1.738, 8.632, 9.238], [0.929, 5.877, 7.677], [10.278, 2.436, 5.65], [2.514, 0.774, 10.586], [7.044, 1.832, 7.005], [6.585, 2.665, 18.839], [3.042, 3.027, 21.858], [5.226, 1.225, 18.323], [1.793, 6.519, 23.445], [5.896, 4.773, 23.869], [9.769, 6.562, 18.062], [2.755, 10.042, 19.772], [0.646, 4.77, 23.871], [1.794, 3.021, 23.445], [4.149, 1.262, 20.182], [8.291, 3.02, 21.859], [5.499, 4.354, 16.447], [9.519, 9.997, 18.124], [9.705, 8.269, 22.341], [7.043, 3.021, 23.445], [5.004, 1.532, 12.864], [2.736, 3.04, 19.756], [0.649, 8.27, 23.865], [4.456, 8.273, 22.34], [5.57, 10.023, 22.055], [4.216, 4.688, 20.217], [5.437, 4.567, 18.356], [1.696, 4.724, 19.593], [0.648, 1.272, 23.868], [8.29, 6.524, 21.858], [9.194, 1.271, 20.071], [4.47, 6.443, 18.352], [5.371, 8.416, 18.439], [3.089, 4.775, 23.817], [8.59, 6.502, 19.669], [0.319, 6.518, 22.055], [7.267, 5.072, 19.068], [1.769, 8.223, 19.779], [1.514, 1.379, 20.092], [8.282, 9.813, 19.656], [9.557, 8.29, 20.218], [0.321, 3.022, 22.054], [3.04, 10.02, 21.857], [1.473, 10.229, 18.194], [9.706, 4.769, 22.342], [1.813, 6.542, 17.942], [6.6, 10.281, 18.676], [0.249, 1.301, 18.532], [10.437, 4.878, 15.667], [8.34, 1.275, 23.816], [1.792, 10.02, 23.442], [0.547, 8.304, 18.092], [9.604, 3.085, 18.13], [5.03, 8.165, 16.512], [9.706, 1.272, 22.341], [5.898, 1.271, 23.87], [7.042, 6.522, 23.444], [8.341, 3.236, 19.64], [3.09, 8.271, 23.815], [2.898, 6.427, 19.715], [3.09, 1.273, 23.81], [4.049, 3.007, 18.213], [8.337, 4.772, 23.813], [4.456, 4.773, 22.342], [9.495, 4.774, 20.298], [8.341, 8.272, 23.817], [8.29, 10.023, 21.859], [0.8, 4.697, 17.429], [5.569, 3.022, 22.056], [3.04, 6.522, 21.858], [5.898, 8.274, 23.868], [7.206, 7.945, 19.222], [0.317, 10.02, 22.055], [4.259, 8.295, 20.205], [4.458, 1.271, 22.339], [7.044, 10.022, 23.446], [5.569, 6.524, 22.054], [3.852, 9.494, 12.847], [1.183, 8.348, 16.267], [2.467, 4.781, 16.162], [1.856, 8.262, 12.737], [8.452, 6.213, 15.747], [1.614, 4.814, 13.985], [5.118, 1.368, 16.354], [10.469, 2.213, 12.818], [9.745, 9.545, 15.128], [4.067, 9.999, 18.262], [5.892, 9.774, 14.969], [3.479, 2.832, 15.918], [1.572, 2.717, 17.774], [7.141, 2.854, 15.511], [2.448, 6.833, 14.173], [3.086, 7.052, 16.184]]}, "structure_after_r2SCAN": {"cell_angstrom": [10.5, 10.5, 29.0], "elements": "Si O Si O Si O Si Si O O O Si O Si O O O Si O O O O Si O Si O O O O Si O O O O O O Si Si Si Si Si O O O O O Si O O O O O O O O O Si O O O Si Si O O O Si O Si O O Si Si O O Hf Hf O O Hf O Hf O O O O Hf Hf O Hf O Hf O O Hf O O O O O Hf O Hf O O O O Hf O O O O Hf O O Hf O O Hf Hf O O Hf O Hf Hf O Hf O O O Hf O O O Hf O O O O O O Hf Hf O O O O Ho Tl Ho O O Tl O Tl Ho O Tl O Ho", "tags": "0101000011111101111111011001100100101110100001111000001000010100110100101212211221211221122211122111212111112212111122111222121212212212221212221111111111111111", "positions_angstrom": [[3.743, 9.258, 7.226], [4.339, 3.283, 11.037], [0.996, 9.025, 6.385], [2.392, 2.052, 9.57], [5.669, 6.847, 7.393], [3.729, 0.395, 7.44], [1.188, 6.043, 6.066], [9.689, 3.949, 5.834], [6.23, 9.986, 11.576], [4.084, 0.355, 10.538], [8.646, 3.85, 12.379], [8.722, 1.137, 9.288], [1.635, 7.219, 10.081], [1.783, 5.509, 10.333], [6.398, 7.084, 8.818], [7.825, 6.274, 12.865], [0.958, 10.122, 13.508], [7.395, 4.856, 12.13], [0.35, 4.824, 9.907], [8.581, 10.325, 10.261], [6.132, 4.052, 12.743], [1.806, 2.024, 14.595], [3.985, 4.706, 6.187], [8.068, 1.18, 12.438], [1.249, 1.208, 13.334], [5.349, 4.508, 5.261], [6.988, 3.467, 7.095], [9.132, 2.317, 10.337], [2.223, 1.327, 12.031], [10.188, 5.199, 8.5], [9.614, 4.097, 7.462], [8.344, 9.059, 12.698], [8.946, 6.193, 8.784], [3.477, 3.138, 6.425], [1.989, 5.397, 11.883], [4.702, 2.614, 8.507], [4.771, 3.115, 12.58], [4.762, 0.048, 11.994], [3.6, 3.193, 9.619], [4.295, 1.884, 7.123], [9.104, 2.356, 11.972], [2.595, 9.152, 6.077], [4.532, 5.652, 7.437], [8.241, 4.316, 5.129], [0.747, 9.041, 7.996], [2.901, 4.67, 9.441], [8.762, 7.527, 12.247], [8.238, 7.597, 10.709], [10.294, 7.38, 12.638], [8.18, 1.117, 6.091], [0.695, 7.567, 5.718], [9.844, 1.242, 8.1], [0.072, 10.287, 5.897], [0.232, 5.026, 5.248], [1.638, 9.879, 10.312], [2.716, 5.594, 5.662], [6.854, 4.629, 5.943], [5.634, 1.477, 6.31], [7.288, 1.22, 8.501], [3.76, 3.633, 13.712], [9.772, 1.103, 6.449], [7.801, 10.239, 11.708], [5.046, 8.304, 6.89], [3.22, 8.6, 8.62], [7.172, 5.213, 10.556], [7.652, 6.508, 9.681], [6.85, 6.189, 6.453], [1.738, 8.629, 9.24], [0.929, 5.877, 7.677], [10.278, 2.436, 5.65], [2.526, 0.766, 10.563], [7.044, 1.832, 7.005], [6.597, 2.496, 18.731], [3.059, 2.847, 21.717], [5.255, 1.048, 18.193], [1.81, 6.339, 23.303], [5.913, 4.594, 23.727], [9.813, 6.372, 17.926], [2.778, 9.885, 19.636], [0.663, 4.59, 23.73], [1.81, 2.841, 23.303], [4.169, 1.094, 20.045], [8.308, 2.841, 21.717], [5.525, 4.139, 16.324], [9.538, 9.816, 17.983], [9.722, 8.089, 22.199], [7.06, 2.842, 23.304], [5.043, 1.496, 12.788], [2.756, 2.869, 19.617], [0.666, 8.09, 23.724], [4.472, 8.093, 22.199], [5.587, 9.843, 21.914], [4.249, 4.51, 20.075], [5.469, 4.386, 18.228], [1.732, 4.567, 19.473], [0.665, 1.092, 23.726], [8.307, 6.345, 21.717], [9.223, 1.095, 19.928], [4.51, 6.268, 18.21], [5.413, 8.252, 18.309], [3.106, 4.595, 23.675], [8.619, 6.32, 19.525], [0.336, 6.338, 21.914], [7.325, 4.896, 18.862], [1.808, 8.062, 19.653], [1.529, 1.212, 19.966], [8.311, 9.632, 19.511], [9.589, 8.108, 20.071], [0.338, 2.842, 21.913], [3.056, 9.841, 21.716], [1.491, 10.068, 18.072], [9.723, 4.59, 22.2], [1.849, 6.394, 17.833], [6.63, 10.106, 18.534], [0.277, 1.14, 18.403], [10.528, 4.739, 15.532], [8.357, 1.095, 23.675], [1.809, 9.84, 23.3], [0.58, 8.137, 17.976], [9.613, 2.908, 17.979], [5.069, 7.999, 16.389], [9.723, 1.092, 22.199], [5.914, 1.092, 23.729], [7.058, 6.342, 23.302], [8.365, 3.061, 19.494], [3.107, 8.092, 23.674], [2.947, 6.266, 19.581], [3.107, 1.094, 23.668], [4.076, 2.827, 18.077], [8.354, 4.593, 23.672], [4.472, 4.593, 22.2], [9.513, 4.596, 20.159], [8.358, 8.092, 23.675], [8.307, 9.843, 21.718], [0.85, 4.552, 17.312], [5.586, 2.842, 21.915], [3.057, 6.342, 21.717], [5.915, 8.095, 23.726], [7.25, 7.772, 19.068], [0.334, 9.841, 21.913], [4.297, 8.107, 20.067], [4.475, 1.092, 22.198], [7.061, 9.842, 23.304], [5.586, 6.344, 21.912], [3.861, 9.458, 12.76], [1.232, 8.195, 16.16], [2.543, 4.663, 16.092], [1.89, 8.199, 12.739], [8.486, 5.966, 15.657], [1.715, 4.698, 13.937], [5.168, 1.212, 16.229], [10.464, 2.106, 12.784], [9.773, 9.432, 15.073], [4.093, 9.825, 18.13], [5.869, 9.609, 14.839], [3.578, 2.732, 15.807], [1.603, 2.572, 17.678], [7.234, 2.62, 15.473], [2.492, 6.732, 14.106], [3.126, 6.917, 16.099]]}, "notes_on_the_results": {"known_limit": "Where our DFT code holds a lanthanide's 4f shell in the core, it uses pslibrary's PAW files with an added f projector. That projector was set by agreement with VASP, so a repeat in VASP isn't wholly independent. "}, "run_times": ["melt and quench of 2 cells with the learned potential PET-MAD, 64 runs (160 atoms): 2,707 to 10,926 s each on 4 vCPUs (AMD EPYC, Intel Xeon).", "r²SCAN relaxation in our DFT code, 126 runs (160 atoms): 123 to 1,698 s each on 16 vCPUs (AMD EPYC, Intel Xeon).", "HSE06 single point in our DFT code, 4 runs (160 atoms): 469 to 783 s each on 16 vCPUs (AMD EPYC, Intel Xeon)."]}